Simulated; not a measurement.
{"formula": "Na3ScF6", "space_group": "P2_1/c", "property": "lattice thermal conductivity", "of": {"temperature_K": 300}, "method": {"name": "the phonons' Boltzmann equation by relaxation times, with three-phonon and isotope scattering, and wave-like tunnelling between branches, on forces from r²SCAN", "program": "The DFT code and phono3py 4.13, with our own scripts for the force constants", "known_error": "In our tests near 300 K, some in PBEsol, crystals that were too anharmonic for this method or had imaginary modes came out at 0.3 to 4 times the measured value."}, "notes": ["An element's sites are numbered in the order in which the structure lists them.", "Wavevectors q are in the reciprocal axes of the conventional cell.", "The remaining notes are on the crystal's structure and ground state.", "The gap of a halide in r²SCAN is typically 25 to 35% too narrow, by our tests."], "caution": "Some of these results are doubtful; see the notes after them.", "structure": {"cell": {"a": 5.536, "b": 5.792, "c": 9.666, "beta": 123.73}, "sites": [["Na", "2a", 0, 0, 0], ["Na", "4e", 0.221, 0.0596, 0.7399], ["Sc", "2d", 0.5, 0, 0.5], ["F", "4e", 0.1474, 0.1792, 0.4455], ["F", "4e", 0.2483, 0.7137, 0.4198], ["F", "4e", 0.3966, 0.0682, 0.2681]], "relaxed_in": "r²SCAN", "starting_structure": "a measured one from the Crystallography Open Database"}, "values": {"conductivity_W_per_m_K": null}, "ground_state": {"method": "r²SCAN", "program": "dft", "energy_above_hull_meV_per_atom": 0, "magnetic_order": "none"}, "notes_on_the_results": {"notes": ["The conductivity isn't settled, since the fitted force constants give imaginary phonons, among them one of 29i cm⁻¹ at q = (1/2, 0, 0) (in the Brillouin zone of P2_1/c), with 72% of its kinetic energy on F (55% on F1 and 10% on F2) and 28% on Na (25% on Na2), so the crystal may be unstable at 0 K in this method, though the error from the fit or the k-points can be as large in a soft mode.", "With the imaginary modes simply left out, phono3py gives 1.2 W/(m K) at 300 K, as a mean over directions, with principal values from 1.1 to 1.2. That is by relaxation times and tunnelling, and without four-phonon scattering. It may be far off, and counts as no value. In our test in DFT, five real crystals with modes of up to 110i cm⁻¹ came out at 0.3 to 1.9 times their measured conductivities.", "Its harmonic spectrum, by frozen waves, leaves it unsettled whether any mode is imaginary. The lowest came out at 15i cm⁻¹ at q = (1/2, 0, 0)."]}, "run_times": {"this_property": ["Drawing of randomly displaced supercells: 2 s on 4 vCPUs (AMD EPYC).", "r²SCAN single point, 74 runs: from 7 s (60 atoms, 6 k-points) to 27 s (100 atoms, 2×2×2 k-mesh) on 16 vCPUs (AMD EPYC), summing to 16 min.", "r²SCAN DFPT permittivity and Born charges with their ground state (20 atoms, 36 k-points, further k-points of its own for the field's response): 10 s on 16 vCPUs (AMD EPYC).", "phono3py, harmonic phonons, after a fit of force constants to given forces (20 atoms, 315 q-points): 2.2 min on 16 vCPUs (AMD EPYC).", "phono3py, phonon Boltzmann transport by relaxation times with three-phonon scattering, after a fit of force constants to given forces (20 atoms, 315 q-points): 3.9 min on 16 vCPUs (Intel Xeon).", "Together these used 5.9 vCPU-hours."]}}